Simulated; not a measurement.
{"material": "P6₃/mmc Zr₃Al₃C₅(0001) on P3₁21 IrGe₄(10-11)", "family": "joints between two conductors", "design": {"substrate": "IrGe4", "film": "Zr3Al3C5", "fit": 1}, "method": "One abrupt interface between two stoichiometric slabs in vacuum, at 0 K, with the film strained to the substrate. Indices are on the axes of each space group's standard setting. Each crystal was relaxed beforehand in r²SCAN+rVV10 in VASP. The learned potential PET-MAD ranked its faces and endings, and with D3 chose the arrangement, and but for magnetic metals and some other magnets set the film's thinning and inner displacements and each slab's far face, which DFT holds as they are. r²SCAN+rVV10 in our DFT code (PAW, 480 eV, dipole correction) relaxed up to 6 Å on each side of the interface, and the same atoms of each slab alone, for up to three pairs of endings. The values are those of the pair with the highest work of separation less the cost of its two cuts, which is the potential's less what the bare slabs gain in DFT.", "check_against_measurements": {"summary": "The works were compared with published values for 30 pairs. The 6 pairs of solid elements, whose values rest on estimated surface energies, were 0.27 J/m² off (root mean square), but the 24 of a metal on a carbide, nitride or boride, mostly measured as liquid drops and then raised by 28% (the median by which the solid metals' calculated surface energies exceed their liquids' measured surface tensions), were 1.3 J/m² too high on average, and their differences hardly beat predicting none (1.15 against 1.26 J/m²). The work functions of 41 faces, nearly all of elements, were 0.31 eV off, and 0.11 eV too low on average. Works between other compounds, and the distance, are unchecked. About a fifth of the library was added after this comparison: most of its magnets, ordered alloys and semimetals, every crystal of over 24 atoms, and those with Pr, Nd or a noble gas.", "properties": {"work of separation": {"bar": "missed, with an error in a change of 1.18 J/m², against a bar of 0.45 and 1.44 for predicting no change", "least_change_taken_as_resolved": "1.45 J/m²"}, "contact potential": {"bar": "missed, with an error in a change of 0.41 eV, against a bar of 0.30 and 0.82 for predicting no change", "least_change_taken_as_resolved": "0.45 eV"}}}, "warnings": ["Nothing tests how far the two crystals would react in time, or whether this interface could be grown. Other faces, endings or oxygen contents can give very different values."], "caution": "Some of these results are doubtful; see the notes after them.", "substrate": {"formula": "IrGe4", "space_group": "P3_121", "lattice_lengths_A": [6.206, 6.206, 7.779], "face": "(10-11)", "cells_in_the_ending": 1, "outer_planes_before_relaxing": "Ge₃, Ge at 0.5 Å, Ir₃ at 1.1 Å, Ge at 1.7 Å", "on_the_relaxed_bare_face": "each element's outermost atom lies at a depth of 0.0 Å for Ge and 1.0 Å for Ir", "bare_work_function_eV": 4.65}, "film": {"formula": "Zr3Al3C5", "space_group": "P6_3/mmc", "lattice_lengths_A": [3.344, 3.344, 27.586], "face": "(0001)", "cells_in_the_ending": 1, "outer_planes_before_relaxing": "Al, C at 0.7 Å, Zr at 2.3 Å", "on_the_relaxed_bare_face": "each element's outermost atom lies at a depth of 0.0 Å for Al, 0.5 Å for C and 2.2 Å for Zr", "note": "The lattice lengths are the unstrained crystal's, and the bare levels the strained film's.", "bare_work_function_eV": 2.77}, "fit": "12 cells of Zr₃Al₃C₅(0001) on 2 of IrGe₄(10-11), with [1-210] along [2-1-1-3], in 117.4 Å² and 222 atoms; the film is strained by +3.2% and −2.2% in the plane and −0.1% along its normal", "values": {"work_of_separation_J_per_m2": 2.09, "shortest_distance_across_A": 2.42, "contact_potential_eV": -1.87}, "standard_errors": {}, "definitions": {"work_of_separation_J_per_m2": "The energy to part the interface into two relaxed slabs, with the film still strained.", "shortest_distance_across_A": "The shortest distance between an atom of the substrate and one of the film.", "contact_potential_eV": "The film's work function less the substrate's, on the bare faces that join."}, "search": ["the learned potential PET-MAD, with D3's dispersion, relaxed 64 placings of 4 pairs of endings, and has a work of separation of 2.00 J/m² for this one", "IrGe₄ ends, before relaxing and in one cell of its face, in Ge₃, Ge at 0.5 Å, Ir₃ at 1.1 Å, Ge at 1.7 Å", "Zr₃Al₃C₅ ends, before relaxing and in one cell of its face, in Al, C at 0.7 Å, Zr at 2.3 Å"], "other_endings": ["in the same DFT with IrGe₄ ending in Ge₄, Ge₃ at 1.2 Å, Ge at 1.6 Å, Ir₃ at 2.2 Å, which ranks 0.14 J/m² behind: contact potential −2.02 eV and work of separation 1.93 J/m², with a bare work function of 4.80 eV for IrGe₄ and Al–Ge nearest across (its joined cell's furthest atom, of Ge, moved 0.56 Å)", "in the same DFT with Zr₃Al₃C₅ ending in AlC, Al at 2.0 Å, C at 2.7 Å, which ranks 0.83 J/m² behind: contact potential −0.17 eV and work of separation 1.23 J/m², with a bare work function of 4.48 eV for Zr₃Al₃C₅ and C–Ge nearest across (its joined cell's furthest atom, of Ge, moved 0.95 Å)"], "bonding": "shortest distance across 2.42 Å (Al–Ge, the film's atom first); contacts within 1.17 times their covalent radii and 0.7 Å of both atoms' shortest: Al–Ge 9.4 per nm² at 2.42–2.75 Å, Al–Ir 2.6 per nm² at 2.64–2.89 Å", "structure": {"cell_A": [[3.103, 9.455, 0.0], [-12.412, 0.0, 0.0], [0.0, 0.0, 40.32]], "symbols": "Ge Ge Ge Ge Ge Ge Ge Ge Ir Ir Ir Ge Ge Ge Ge Ge Ge Ge Ge Ge Ge Ge Ge Ir Ir Ir Ge Ge Ge Ge Ge Ge Ge Ge Ge Ge Ge Ge Ir Ir Ir Ge Ge Ge Ge Ge Ge Ge Ge Ge Ge Ge Ge Ir Ir Ir Ge Ge Ge Ge Ge Ge Ge Ge Ge Ge Ge Ge Ir Ir Ir Ge Ge Ge Ge Ge Ge Ge Ge Ge Ge Ge Ge Ir Ir Ir Ge Ge Ge Ge Al C Al C Zr C Zr C Zr C Al Al C Al C Zr C Zr C Zr C Al Al C Al C Zr C Zr C Zr C Al Al C Al C Zr C Zr C Zr C Al Al C Al C Zr C Zr C Zr C Al Al C Al C Zr C Zr C Zr C Al Al C Al C Zr C Zr C Zr C Al Al C Al C Zr C Zr C Zr C Al Al C Al C Zr C Zr C Zr C Al Al C Al C Zr C Zr C Zr C Al Al C Al C Zr C Zr C Zr C Al Al C Al C Zr C Zr C Zr C Al", "substrate_atoms": 90, "positions_from_the_learned_potential_A": [[-5.51, 6.22, 7.08], [-2.95, 8.84, 7.04], [-6.63, 8.54, 7.52], [-2.06, 1.26, 7.17], [-3.05, 6.46, 8.24], [-4.39, 3.15, 8.8], [-7.3, 4.59, 8.58], [-6.16, 1.35, 8.94], [-8.29, 8.57, 9.54], [-5.05, 5.45, 9.56], [-2.15, 2.45, 9.61], [-2.88, 0.07, 9.86], [-7.14, 6.59, 10.47], [-4.28, 7.71, 10.43], [-2.85, 4.74, 10.63], [-5.36, 0.25, 11.73], [-3.58, 2.27, 11.72], [-6.94, 2.28, 11.73], [-5.42, 4.32, 11.76], [-5.97, 9.37, 12.88], [-7.4, 6.29, 12.99], [-4.03, 7.41, 13.01], [-2.97, 4.5, 13.35], [-2.12, 2.18, 13.88], [-8.17, 8.53, 13.95], [-5.22, 5.43, 14.02], [-6.08, 3.14, 14.55], [-0.94, 0.17, 14.93], [-4.29, 1.32, 14.9], [-5.95, 7.73, 15.02], [-2.29, 3.29, 16.12], [-6.69, 5.5, 16.18], [-3.82, 5.38, 16.16], [-8.42, 7.41, 16.22], [-5.96, 3.0, 17.18], [-4.42, 9.26, 17.52], [-3.9, 0.84, 17.37], [-5.98, 7.69, 18.81], [-5.28, 5.27, 18.19], [-1.92, 2.06, 18.32], [-8.39, 8.46, 18.48], [-3.05, 6.23, 18.84], [-4.03, 3.16, 18.97], [-7.51, 4.6, 19.03], [-5.96, 1.26, 19.15], [0.69, 6.22, 7.08], [-9.16, 8.84, 7.04], [-0.42, 8.54, 7.52], [-8.26, 1.26, 7.17], [-9.26, 6.46, 8.24], [-10.6, 3.15, 8.8], [-1.09, 4.59, 8.58], [0.05, 1.35, 8.94], [-2.09, 8.57, 9.54], [1.16, 5.45, 9.56], [-8.35, 2.45, 9.61], [-9.09, 0.07, 9.86], [-0.94, 6.59, 10.47], [1.93, 7.71, 10.43], [-9.06, 4.74, 10.63], [-11.57, 0.25, 11.73], [-9.79, 2.27, 11.72], [-0.73, 2.28, 11.73], [0.78, 4.32, 11.76], [0.23, 9.37, 12.88], [-1.19, 6.29, 12.99], [2.17, 7.41, 13.01], [-9.18, 4.5, 13.35], [-8.33, 2.18, 13.88], [-1.97, 8.53, 13.95], [0.98, 5.43, 14.02], [0.13, 3.13, 14.59], [-7.14, 0.19, 14.94], [-10.48, 1.3, 14.95], [0.25, 7.71, 15.01], [-8.5, 3.32, 16.13], [-0.46, 5.41, 16.2], [-10.0, 5.38, 16.14], [-2.21, 7.36, 16.18], [0.23, 2.84, 17.22], [1.76, 9.11, 17.51], [-10.12, 0.85, 17.46], [0.12, 7.47, 18.61], [0.97, 5.15, 18.18], [-8.09, 2.28, 18.38], [-2.14, 8.48, 18.32], [-9.34, 6.26, 18.86], [-10.32, 3.07, 19.06], [-1.33, 4.47, 18.96], [0.05, 1.04, 19.47], [-3.7, 8.49, 33.28], [-7.24, 0.91, 33.08], [-7.23, 0.9, 31.12], [-3.7, 8.51, 30.24], [-5.34, 0.39, 28.81], [-7.23, 0.89, 27.57], [-3.7, 8.51, 26.17], [-5.33, 0.36, 24.81], [-7.23, 0.86, 23.49], [-3.7, 8.5, 22.05], [-5.32, 0.28, 21.31], [-0.33, 9.27, 33.28], [-3.88, 1.7, 33.08], [-3.87, 1.69, 31.12], [-0.33, 9.3, 30.24], [-1.98, 1.17, 28.81], [-3.87, 1.68, 27.57], [-0.32, 9.3, 26.16], [-1.96, 1.14, 24.78], [-3.87, 1.66, 23.53], [-0.31, 9.34, 21.95], [-2.1, 1.28, 21.12], [-0.08, 0.61, 33.28], [-0.52, 2.49, 33.08], [-0.51, 2.47, 31.12], [-0.08, 0.63, 30.24], [-11.03, 1.96, 28.81], [-0.51, 2.47, 27.57], [-0.07, 0.63, 26.14], [-11.01, 1.93, 24.77], [-0.52, 2.46, 23.5], [-0.09, 0.67, 21.85], [-10.94, 2.03, 21.33], [-9.13, 1.39, 33.28], [-9.57, 3.28, 33.08], [-9.56, 3.26, 31.12], [-9.13, 1.42, 30.24], [-7.66, 2.75, 28.81], [-9.56, 3.26, 27.57], [-9.13, 1.42, 26.16], [-7.67, 2.72, 24.8], [-9.54, 3.25, 23.52], [-9.12, 1.35, 22.0], [-7.71, 2.62, 21.15], [-5.76, 2.18, 33.28], [-6.21, 4.06, 33.08], [-6.2, 4.05, 31.12], [-5.76, 2.21, 30.24], [-4.3, 3.54, 28.81], [-6.2, 4.04, 27.57], [-5.77, 2.21, 26.17], [-4.31, 3.51, 24.81], [-6.21, 4.0, 23.51], [-5.8, 2.18, 22.07], [-4.32, 3.52, 21.35], [-2.4, 2.97, 33.28], [-2.84, 4.85, 33.08], [-2.84, 4.84, 31.12], [-2.4, 2.99, 30.24], [-0.94, 4.33, 28.81], [-2.83, 4.83, 27.57], [-2.4, 2.99, 26.17], [-0.93, 4.3, 24.81], [-2.84, 4.81, 23.54], [-2.41, 3.02, 22.1], [-0.93, 4.35, 21.33], [0.96, 3.76, 33.28], [0.52, 5.64, 33.08], [0.53, 5.63, 31.12], [0.96, 3.78, 30.24], [-9.99, 5.11, 28.81], [0.53, 5.62, 27.57], [0.96, 3.78, 26.16], [-9.98, 5.09, 24.79], [0.54, 5.62, 23.51], [0.95, 3.82, 22.1], [-10.05, 5.09, 21.23], [-8.09, 4.55, 33.28], [-8.53, 6.43, 33.08], [-8.52, 6.41, 31.12], [-8.09, 4.57, 30.24], [-6.63, 5.9, 28.81], [-8.52, 6.41, 27.57], [-8.09, 4.58, 26.16], [-6.64, 5.87, 24.8], [-8.51, 6.4, 23.46], [-8.1, 4.54, 21.93], [-6.52, 5.85, 21.23], [-4.73, 5.33, 33.28], [-5.17, 7.22, 33.08], [-5.16, 7.2, 31.12], [-4.73, 5.36, 30.24], [-3.27, 6.69, 28.81], [-5.16, 7.2, 27.57], [-4.74, 5.36, 26.17], [-3.26, 6.67, 24.82], [-5.16, 7.16, 23.51], [-4.72, 5.36, 22.08], [-3.23, 6.68, 21.29], [-1.37, 6.12, 33.28], [-1.81, 8.0, 33.08], [-1.8, 7.99, 31.12], [-1.37, 6.15, 30.24], [0.09, 7.48, 28.81], [-1.8, 7.98, 27.57], [-1.36, 6.15, 26.18], [0.12, 7.48, 24.79], [-1.79, 7.95, 23.54], [-1.35, 6.19, 22.07], [0.08, 7.49, 21.19], [1.99, 6.91, 33.28], [1.55, 8.79, 33.08], [1.56, 8.78, 31.12], [1.99, 6.93, 30.24], [-8.96, 8.27, 28.81], [1.56, 8.77, 27.57], [2.0, 6.94, 26.15], [-8.95, 8.24, 24.75], [1.57, 8.77, 23.42], [2.01, 6.96, 21.96], [-8.87, 8.19, 21.09], [-7.06, 7.7, 33.28], [-10.6, 0.12, 33.08], [-10.59, 0.11, 31.12], [-7.06, 7.72, 30.24], [-5.6, 9.05, 28.81], [-10.59, 0.1, 27.57], [-7.06, 7.72, 26.16], [-5.61, 9.02, 24.79], [-10.56, 0.06, 23.47], [-7.05, 7.67, 22.02], [-5.58, 8.94, 21.17]], "relaxed_positions_A": [[-5.51, 6.22, 7.08], [-2.95, 8.84, 7.04], [-6.63, 8.54, 7.52], [-2.06, 1.26, 7.17], [-3.05, 6.46, 8.24], [-4.39, 3.15, 8.8], [-7.3, 4.59, 8.58], [-6.16, 1.35, 8.94], [-8.29, 8.57, 9.54], [-5.05, 5.45, 9.56], [-2.15, 2.45, 9.61], [-2.88, 0.07, 9.86], [-7.14, 6.59, 10.47], [-4.28, 7.71, 10.43], [-2.85, 4.74, 10.63], [-5.36, 0.25, 11.73], [-3.58, 2.27, 11.72], [-6.94, 2.28, 11.73], [-5.42, 4.32, 11.76], [-5.97, 9.37, 12.88], [-7.4, 6.29, 12.99], [-4.03, 7.41, 13.01], [-2.97, 4.5, 13.35], [-2.12, 2.18, 13.88], [-8.17, 8.53, 13.95], [-5.22, 5.43, 14.02], [-6.07, 3.12, 14.58], [-0.94, 0.18, 14.95], [-4.29, 1.32, 14.91], [-5.95, 7.74, 15.0], [-2.32, 3.29, 16.12], [-6.66, 5.55, 16.2], [-3.81, 5.4, 16.16], [-8.41, 7.43, 16.23], [-5.98, 3.08, 17.21], [-4.43, 9.31, 17.48], [-3.85, 0.83, 17.37], [-5.95, 7.73, 18.76], [-5.24, 5.31, 18.24], [-1.92, 2.1, 18.35], [-8.39, 8.48, 18.52], [-3.02, 6.24, 18.87], [-4.07, 3.14, 18.97], [-7.47, 4.64, 19.05], [-5.96, 1.19, 19.12], [0.69, 6.22, 7.08], [-9.16, 8.84, 7.04], [-0.42, 8.54, 7.52], [-8.26, 1.26, 7.17], [-9.26, 6.46, 8.24], [-10.6, 3.15, 8.8], [-1.09, 4.59, 8.58], [0.05, 1.35, 8.94], [-2.09, 8.57, 9.54], [1.16, 5.45, 9.56], [-8.35, 2.45, 9.61], [-9.09, 0.07, 9.86], [-0.94, 6.59, 10.47], [1.93, 7.71, 10.43], [-9.06, 4.74, 10.63], [-11.57, 0.25, 11.73], [-9.79, 2.27, 11.72], [-0.73, 2.28, 11.73], [0.78, 4.32, 11.76], [0.23, 9.37, 12.88], [-1.19, 6.29, 12.99], [2.17, 7.41, 13.01], [-9.18, 4.5, 13.35], [-8.33, 2.18, 13.88], [-1.97, 8.53, 13.95], [0.98, 5.43, 14.02], [0.15, 3.12, 14.59], [-7.13, 0.2, 14.96], [-10.47, 1.3, 14.96], [0.25, 7.71, 14.99], [-8.55, 3.3, 16.13], [-0.44, 5.42, 16.19], [-9.98, 5.43, 16.14], [-2.2, 7.34, 16.15], [0.24, 2.88, 17.23], [1.79, 9.17, 17.48], [-10.11, 0.86, 17.47], [0.16, 7.48, 18.55], [0.99, 5.16, 18.2], [-8.08, 2.3, 18.44], [-2.12, 8.46, 18.28], [-9.31, 6.24, 18.84], [-10.33, 3.07, 19.02], [-1.29, 4.47, 18.98], [0.04, 1.06, 19.48], [-3.69, 8.49, 33.31], [-7.23, 0.92, 33.12], [-7.23, 0.91, 31.15], [-3.69, 8.52, 30.28], [-5.33, 0.39, 28.85], [-7.22, 0.9, 27.6], [-3.7, 8.52, 26.21], [-5.33, 0.38, 24.84], [-7.23, 0.88, 23.53], [-3.7, 8.51, 22.07], [-5.33, 0.35, 21.34], [-0.33, 9.28, 33.31], [-3.87, 1.71, 33.12], [-3.86, 1.69, 31.15], [-0.33, 9.31, 30.28], [-1.97, 1.18, 28.85], [-3.86, 1.69, 27.6], [-0.33, 9.31, 26.2], [-1.96, 1.16, 24.82], [-3.87, 1.68, 23.57], [-0.33, 9.36, 21.99], [-2.1, 1.31, 21.13], [-0.07, 0.61, 33.31], [-0.51, 2.5, 33.12], [-0.5, 2.48, 31.15], [-0.07, 0.64, 30.28], [-11.02, 1.97, 28.85], [-0.5, 2.48, 27.6], [-0.07, 0.64, 26.19], [-11.02, 1.95, 24.82], [-0.51, 2.47, 23.55], [-0.09, 0.68, 21.93], [-10.95, 2.03, 21.35], [-9.12, 1.4, 33.31], [-9.56, 3.28, 33.12], [-9.55, 3.27, 31.15], [-9.12, 1.43, 30.28], [-7.66, 2.76, 28.85], [-9.55, 3.26, 27.6], [-9.13, 1.43, 26.2], [-7.67, 2.74, 24.84], [-9.54, 3.26, 23.55], [-9.13, 1.38, 22.01], [-7.71, 2.67, 21.16], [-5.76, 2.19, 33.31], [-6.2, 4.07, 33.12], [-6.19, 4.06, 31.15], [-5.76, 2.21, 30.28], [-4.3, 3.55, 28.85], [-6.19, 4.05, 27.6], [-5.77, 2.22, 26.21], [-4.31, 3.53, 24.86], [-6.22, 4.02, 23.56], [-5.8, 2.22, 22.12], [-4.33, 3.55, 21.38], [-2.4, 2.98, 33.31], [-2.84, 4.86, 33.12], [-2.83, 4.85, 31.15], [-2.4, 3.0, 30.28], [-0.93, 4.33, 28.85], [-2.83, 4.84, 27.6], [-2.4, 3.01, 26.22], [-0.93, 4.32, 24.85], [-2.83, 4.83, 23.59], [-2.42, 3.05, 22.12], [-0.93, 4.36, 21.37], [0.96, 3.77, 33.31], [0.52, 5.65, 33.12], [0.53, 5.63, 31.15], [0.97, 3.79, 30.28], [-9.99, 5.12, 28.85], [0.53, 5.63, 27.6], [0.96, 3.8, 26.21], [-9.98, 5.11, 24.83], [0.54, 5.64, 23.54], [0.96, 3.83, 22.11], [-10.04, 5.13, 21.24], [-8.09, 4.55, 33.31], [-8.53, 6.44, 33.12], [-8.52, 6.42, 31.15], [-8.09, 4.58, 30.28], [-6.62, 5.91, 28.85], [-8.52, 6.42, 27.6], [-8.1, 4.59, 26.21], [-6.64, 5.89, 24.84], [-8.51, 6.41, 23.51], [-8.11, 4.56, 22.02], [-6.56, 5.86, 21.26], [-4.72, 5.34, 33.31], [-5.16, 7.22, 33.12], [-5.16, 7.21, 31.15], [-4.72, 5.37, 30.28], [-3.26, 6.7, 28.85], [-5.16, 7.2, 27.6], [-4.73, 5.37, 26.21], [-3.26, 6.69, 24.86], [-5.16, 7.18, 23.56], [-4.73, 5.38, 22.11], [-3.25, 6.68, 21.32], [-1.36, 6.13, 33.31], [-1.8, 8.01, 33.12], [-1.8, 8.0, 31.15], [-1.36, 6.15, 30.28], [0.1, 7.49, 28.85], [-1.79, 7.99, 27.6], [-1.36, 6.16, 26.21], [0.11, 7.49, 24.83], [-1.78, 7.97, 23.56], [-1.34, 6.21, 22.11], [0.09, 7.51, 21.21], [2.0, 6.92, 33.31], [1.56, 8.8, 33.12], [1.57, 8.79, 31.15], [2.0, 6.94, 30.28], [-8.95, 8.27, 28.85], [1.57, 8.78, 27.6], [2.0, 6.96, 26.19], [-8.95, 8.26, 24.8], [1.58, 8.79, 23.47], [1.99, 6.98, 22.0], [-8.88, 8.22, 21.11], [-7.05, 7.71, 33.31], [-10.6, 0.13, 33.12], [-10.59, 0.12, 31.15], [-7.05, 7.73, 30.28], [-5.59, 9.06, 28.85], [-10.59, 0.11, 27.6], [-7.06, 7.73, 26.2], [-5.6, 9.04, 24.83], [-10.56, 0.07, 23.51], [-7.05, 7.69, 22.05], [-5.59, 8.96, 21.18]], "largest_force_eV_per_A": 0.042}, "notes_on_the_results": {"warnings": ["Zr₃Al₃C₅ has few states at its Fermi level, which its faces, strain or doping can therefore move, and it's calculated without spin–orbit coupling."]}, "run_times": ["structure search with the learned potential PET-MAD and D3 (222 atoms): 407 s on 16 vCPUs (Intel Xeon).", "r²SCAN+rVV10 relaxation of a slab in our DFT code, 7 runs (90 to 222 atoms): 137 to 1,239 s each on 16 vCPUs (Intel Xeon).", "r²SCAN+rVV10 single point of a slab in our DFT code, 3 runs (222 atoms): 367 to 575 s each on 60 vCPUs (AMD EPYC, Intel Xeon).", "r²SCAN+rVV10 single point of a slab in our DFT code, 4 runs (90 to 132 atoms): 118 to 281 s each on 16 vCPUs (Intel Xeon)."]}